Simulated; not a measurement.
{"formula": "ScNiPtCu", "space_group": "Pmmm", "property": "relaxed structure and formation energy", "method": {"name": "r²SCAN", "program": "our DFT code", "known_error": "On alloys and other crystals with few anions or none in our tests, it missed measured formation enthalpies by 0.05 eV per atom and volumes by 1.5% on average. Its competing phases and elements may have used any of our builds. Put on one zero, their energies agreed within 0.13 meV per atom in nine of ten, but about one magnetic run in fifty ended in another state."}, "notes": ["A learned potential took the relaxation's first steps, and DFT finished it. No distortion of lower symmetry was looked for, except any that an order of spins or orbitals brings, so the crystal may be unstable against one.", "The values with spin–orbit coupling rest on a further run, with no atom moved. All the others leave it out. In our tests on six compounds, our DFT code and VASP differed by 0.01 eV per atom on average in the coupling's effect on the formation energy.", "The hull is built from a list of measured and predicted phases of these elements, in the same method. Most of those were relaxed by a learned potential and then loosely by DFT, which in a few left the potential's cell as it was.", "In our tests the cohesive energies of 22 transition metals missed by 0.4 eV per atom on average, and a compound carries its elements' errors in proportion.", "The states at the Fermi level are averaged over about 0.1 eV.", "The formation energy is relative to hcp Sc (ferromagnetic in r²SCAN, unlike the real metal; the moments lower that metal by about 40 meV per Sc atom), ferromagnetic fcc Ni, fcc Pt and fcc Cu.", "Our list of phases has no other structure of this formula, so none was compared."], "values": {"formation_energy_eV_per_atom": -0.659, "energy_above_hull_meV_per_atom": 12, "cohesive_energy_eV_per_atom": 5.22, "band_gap_eV": 0.0, "states_at_fermi_level_per_eV_per_atom": 0.25, "unenhanced_sommerfeld_coefficient_mJ_per_K2_per_mol_of_atoms": 0.58, "density_g_per_cm3": 10.78, "volume_Å3_per_atom": 13.95, "magnetic_order": "none", "formation_energy_with_spin_orbit_eV_per_atom": -0.648, "band_gap_with_spin_orbit_eV": 0.0, "states_at_fermi_level_with_spin_orbit_per_eV_per_atom": 0.21, "dimensions_of_bonding": 3, "is_polar": false, "nearest_neighbours_Å": {"Pt–Cu": 2.67, "Sc–Ni": 2.67}, "neighbours": {"Sc": "4 Ni at 2.67 Å, 4 Pt at 2.69 Å and 4 Cu at 2.75 Å [cuboctahedron]", "Ni": "4 Sc at 2.67 Å, 4 Cu at 2.69 Å and 4 Pt at 2.75 Å [cuboctahedron]", "Pt": "4 Cu at 2.67 Å, 4 Sc at 2.69 Å and 4 Ni at 2.75 Å [cuboctahedron]", "Cu": "4 Pt at 2.67 Å, 4 Ni at 2.69 Å and 4 Sc at 2.75 Å [cuboctahedron]"}, "shortest_distances_of_other_pairs_Å": {"Sc–Sc": 3.7, "Ni–Ni": 3.7, "Pt–Pt": 3.7, "Cu–Cu": 3.7}, "lowest_mixture_of_other_formulas": [{"formula": "Sc3Ni8Cu", "space_group": "R3m", "share_of_atoms": 0.375, "formation_energy_eV_per_atom": -0.396, "structure_is_from": "OQMD"}, {"formula": "ScPt2Cu", "space_group": "P4/mmm", "share_of_atoms": 0.375, "formation_energy_eV_per_atom": -0.954, "structure_is_from": "OQMD"}, {"formula": "ScPt", "space_group": "Cmcm", "share_of_atoms": 0.125, "formation_energy_eV_per_atom": -1.32, "structure_is_from": "OQMD"}, {"formula": "Cu", "share_of_atoms": 0.125}], "energy_above_that_mixture_meV_per_atom": 12}, "structure": {"cell": {"a": 3.697, "b": 3.85, "c": 3.921}, "sites": [["Sc", "1a", 0, 0, 0], ["Ni", "1f", 0.5, 0.5, 0], ["Pt", "1d", 0.5, 0, 0.5], ["Cu", "1g", 0, 0.5, 0.5]], "relaxed_in": "r²SCAN", "before_relaxation": {"source": "a calculated one from the Alexandria database", "space_group": "Pmmm", "cell": {"a": 3.737, "b": 3.868, "c": 3.976}, "sites": [["Sc", "1a", 0, 0, 0], ["Ni", "1f", 0.5, 0.5, 0], ["Pt", "1d", 0.5, 0, 0.5], ["Cu", "1g", 0, 0.5, 0.5]]}}, "notes_on_the_results": {"notes": ["The ScPt in the mixture lies 15 meV per atom below a measured form, which is in space group Pm-3m (COD 1523662).", "No lower state came from starting with parallel spins.", "Its electrons could fill whole bands, but these overlap the next by at least 1.74 eV."]}, "run_times": {"relaxation_and_ground_state": ["The learned potential PET-OMat, first guess at the structure, which DFT may not use (4 atoms): 7 s on 4 vCPUs (AMD EPYC).", "Our DFT code, r²SCAN single point, 4 runs (4 atoms): from 7 s (588 k-points, light settings) to 11 s (588 k-points, spin-polarised, light settings) on 4 vCPUs (AMD EPYC), summing to 37 s.", "Our DFT code, r²SCAN relaxation (4 atoms, 640 k-points, 6 steps): 16 s on 4 vCPUs (AMD EPYC).", "Our DFT code, r²SCAN relaxation (4 atoms, 3,744 k-points, 5 steps): 19 s on 16 vCPUs (AMD EPYC).", "Our DFT code, r²SCAN single point with band energies (4 atoms, 784 k-points, bands at 559 k-points): 13 s on 4 vCPUs (AMD EPYC).", "Our DFT code, r²SCAN single point with density of states (4 atoms, 2,662 k-points): 22 s on 4 vCPUs (AMD EPYC).", "Our DFT code, r²SCAN+SOC single point with density of states (4 atoms, 2,662 k-points): 19 s on 16 vCPUs (AMD EPYC).", "Together these used 16 vCPU-minutes."]}}